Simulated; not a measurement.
{"title": "The resistivity that dilute P adds to Ru", "method": "Plane-wave PAW DFT in our DFT code, at 570 eV with a Fermi–Dirac smearing of 0.1 eV. In a small cell of 72 sites, r²SCAN relaxed each defect from one or more shaken starts with no symmetry, and the lowest end was searched for lower electronic and magnetic states in each functional but LAK, which is run without spin, and only where r²SCAN finds no moment. A moment that gains under 0.01 eV is dropped. That form, and up to two within 0.2 eV of it, were then relaxed with their symmetry held in a large cell of 216 sites at the crystal's own lattice, which chose between them. The resistivity is that of a lone defect in the infinite metal, to all orders in the large cell's self-consistent potential (on 3×3×3 k-points), and is averaged over its equivalent sites and orientations. One at.% is one defect for each 100 of the crystal's atoms. PBEsol, RPBE and LAK take the same structure, scaled to their own volume of the crystal. It's the cold, dilute limit, with no phonons, clusters or Kondo effect, and with no spin–orbit coupling unless that is named.", "our tests": "In our r²SCAN tests on about ten symmetric defects in six good metals, a denser mesh or a smearing of 0.04 eV changed the resistivity by at most 2%, and a cell of half the size by at most 4% (or 5% for one very weak scatterer). On 28 impurities' places, about twice as many fresh starts of the same kinds found nothing lower by more than about 0.01 eV, but other kinds of start often did. The functionals' spread is no bound on the error. Every guest between the sites also had a separate search, which began with it in a host atom's place. That found a lower form for about one in twelve, all in compounds, and their records give that form or tell of it. About half of all the guests between the sites also had a wider search in VASP, which led to a form lower than ours for about 4% of them, so some of the rest probably have one too. Where H, B, C, N, O, F, P, S, Cl or Ar stands for a host atom, it was also searched from farther off that site. That found a lower form or pair at about one site in five, as their records say. Other guests had that search only in a few roomy hosts. About 600 of the searched sites also had a wider search in VASP, which led to a still lower form or pair at about 4% of them, so some of the rest probably have one too.", "lab check": "This method passed its lab check on elemental metals. The main method differed from the measured residual resistivities of 67 solutes and vacancies, in 12 elemental metals, by 30% on average, where our limit for passing is 35%. The 6 vacancies were off by a factor of 1.6 on average (5 too high), and the 12 solutes in cobalt by a factor of 1.6 on average (11 too low). The worst was a magnetic solute, too low by a factor of 4.9 in r²SCAN, but within a quarter in three other functionals. The main method differed from 6 less certain values, among them Ru's only two, by a factor of 2.3 on average. We found no measurement for Rh, Ir or a compound.", "host": {"formula": "Ru", "structure": "hcp", "space group": "P6_3/mmc (194)", "a, b and c in r²SCAN, Å": [2.705, 2.705, 4.264]}, "defects": [{"defect": "P between the sites", "the added resistivity in the dilute limit, in µΩ·cm per at.%, as a mean over directions": {"r²SCAN": 7.21, "PBEsol": 7.14, "RPBE": 7.31, "LAK": 7.56}, "the methods' range, as % of their mean": 6, "that resistivity along each axis, in r²SCAN": {"a": 7.89, "c": 5.86}, "that resistivity from the small cell, in r²SCAN": {"relaxed": 7.28}, "the relaxed defect, in r²SCAN": {"nearest atoms' distances from it, Å (and those of their sites in the perfect crystal)": ["6 Ru at 2.14 (1.89)"], "largest move of a host atom, Å": 0.25, "swelling of the crystal at a fixed number of sites, Å³, from the stress": 19.0, "Bader charge, e": 0.11}, "search": {"starts": 4, "of which ended in this form": 3, "next lowest ends, in r²SCAN": [{"eV higher, in the small cell": 1.02, "nearest atoms": {"Ru": 4}, "shortest distance, Å": 2.04}]}}, {"defect": "P on the Ru site", "the added resistivity in the dilute limit, in µΩ·cm per at.%, as a mean over directions": {"r²SCAN": 8.28, "PBEsol": 8.28, "RPBE": 8.41, "LAK": 8.46}, "the methods' range, as % of their mean": 2, "that resistivity along each axis, in r²SCAN": {"a": 8.69, "c": 7.48}, "that resistivity from the small cell, in r²SCAN": {"relaxed": 8.25, "with the host's atoms left on their sites": 8.22}, "the relaxed defect, in r²SCAN": {"nearest atoms' distances from it, Å (and those of their sites in the perfect crystal)": ["6 Ru at 2.63 (2.64)", "6 Ru at 2.72 (2.70)"], "largest move of a host atom, Å": 0.02, "swelling of the crystal at a fixed number of sites, Å³, from the stress": -1.4, "Bader charge, e": -0.38}, "search": {"starts": 2, "of which ended in this form": 2}}], "where it sits": {"about": "Each place's energy over the lowest one's, in eV, with any host atom that it replaces returned to the crystal. Vibrations are left out, and this doesn't say how much dissolves.", "between the sites": {"r²SCAN": 2.96, "PBEsol": 3.26, "RPBE": 2.65}, "on the Ru site": {"r²SCAN": 0.0, "PBEsol": 0.0, "RPBE": 0.0}}, "series": ["The resistivity of P between the sites in conductors for wiring", "The resistivity of foreign atoms between the sites of Ru", "The resistivity of P in place of an atom in conductors for wiring", "The resistivity of foreign atoms on the Ru site of Ru"], "structures, in r²SCAN": {"crystal": {"primitive vectors, Å": [[2.7045, 0.0, 0.0], [-1.3523, 2.3422, 0.0], [0.0, 0.0, 4.2635]], "atoms, Å": ["Ru 0 1.5615 1.0659", "Ru 1.3523 0.7807 3.1976"], "supercell, in primitive vectors": [[3, -3, 0], [-3, -6, 0], [0, 0, -4]]}, "P between the sites": {"place in the crystal, Å": [0.0, 0.0, 0.0], "nearest atoms, from there": ["P 0 0 0", "Ru 1.539 -0.888 1.191", "Ru 1.539 0.888 -1.191", "Ru 0 1.777 1.191", "Ru 0 -1.777 -1.191", "Ru -1.539 -0.888 1.191", "Ru -1.539 0.888 -1.191", "Ru 2.742 1.583 1.083", "Ru 0 -3.166 1.083", "Ru 0 3.166 -1.083", "Ru 2.742 -1.583 -1.083", "Ru -2.742 -1.583 -1.083", "Ru -2.742 1.583 1.083", "Ru 1.369 -0.791 -3.239", "Ru 0 1.581 -3.239", "Ru 1.369 0.791 3.239", "Ru -1.369 -0.791 -3.239", "Ru 0 -1.581 3.239", "Ru -1.369 0.791 3.239"]}, "P on the Ru site": {"place in the crystal, Å": [0.0, 1.561, 1.066], "nearest atoms, from there": ["P 0 0 0", "Ru 0 1.549 -2.128", "Ru 0 1.549 2.128", "Ru 1.341 -0.774 -2.128", "Ru 1.341 -0.774 2.128", "Ru -1.341 -0.774 -2.128", "Ru -1.341 -0.774 2.128", "Ru 2.716 0.014 0", "Ru 1.37 2.345 0", "Ru -1.37 2.345 0", "Ru 1.346 -2.359 0", "Ru -1.346 -2.359 0", "Ru -2.716 0.014 0", "Ru 2.709 1.564 -2.136", "Ru 2.709 1.564 2.136", "Ru 0 -3.128 -2.136", "Ru 0 -3.128 2.136", "Ru -2.709 1.564 -2.136", "Ru -2.709 1.564 2.136", "Ru 0 0 4.248", "Ru 0 0 -4.248"]}}, "run_times": ["r²SCAN relaxation of the perfect crystal in our DFT code (2 atoms): 9 s on 8 vCPUs (AMD EPYC).", "r²SCAN relaxations from several starts, without symmetry, in our DFT code, 2 runs (72 to 73 atoms): 1,430 to 2,804 s each on 16 vCPUs (AMD EPYC).", "r²SCAN search for lower electronic states in our DFT code, 2 runs (72 to 73 atoms): 1,097 to 1,262 s each on 16 vCPUs (AMD EPYC).", "PBEsol stresses of the perfect crystal, for its volume, in our DFT code (2 atoms): 14 s on 8 vCPUs (AMD EPYC).", "PBEsol search for lower electronic states in our DFT code, 2 runs (72 to 73 atoms): 208 to 276 s each on 16 vCPUs (AMD EPYC).", "RPBE stresses of the perfect crystal, for its volume, in our DFT code (2 atoms): 15 s on 8 vCPUs (AMD EPYC).", "RPBE search for lower electronic states in our DFT code, 2 runs (72 to 73 atoms): 237 to 239 s each on 16 vCPUs (AMD EPYC).", "r²SCAN relaxation in our DFT code, 2 runs (216 to 217 atoms): 361 to 370 s each on 16 vCPUs (AMD EPYC).", "r²SCAN residual resistivity in our DFT code, 5 runs (72 to 217 atoms): 101 to 996 s each on 16 vCPUs (AMD EPYC, Intel Xeon).", "PBEsol residual resistivity in our DFT code, 2 runs (216 to 217 atoms): 249 to 548 s each on 16 vCPUs (AMD EPYC).", "RPBE residual resistivity in our DFT code, 2 runs (216 to 217 atoms): 379 to 642 s each on 16 vCPUs (AMD EPYC).", "LAK stresses of the perfect crystal, for its volume, in our DFT code (2 atoms): 19 s on 8 vCPUs (AMD EPYC).", "LAK residual resistivity in our DFT code, 2 runs (216 to 217 atoms): 557 to 990 s each on 16 vCPUs (AMD EPYC, Intel Xeon).", "r²SCAN single point on the perfect supercell in our DFT code, 2 runs (72 to 216 atoms): 18 to 37 s each on 16 vCPUs (AMD EPYC).", "PBEsol single point on the perfect supercell in our DFT code (216 atoms): 38 s on 16 vCPUs (AMD EPYC).", "RPBE single point on the perfect supercell in our DFT code (216 atoms): 33 s on 16 vCPUs (AMD EPYC).", "r²SCAN stresses of the perfect crystal, for its volume, in our DFT code (2 atoms): 17 s on 8 vCPUs (AMD EPYC)."]}